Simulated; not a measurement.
{"formula": "RbPbNpCl6", "space_group": "P-31c", "property": "electric field gradients and quadrupole couplings", "method": {"name": "r²SCAN+U (U = 1 eV on Np)", "program": "dft", "known_error": "In our tests on 74 crystals, none a known magnet or with a U, 83 quadrupole couplings lay typically 10% from the measured ones, but small ones can be far off, and in four salts with nearly degenerate d orbitals Fe's Mössbauer splittings were mostly 1.6 to 3 times too large."}, "notes": ["The gradients are for atoms at rest. Vzz is the tensor's principal value of largest size. A coupling is the size of eQVzz/h, for the isotope's tabulated quadrupole moment Q (Stone, IAEA, INDC(NDS)-0833, 2021).", "Spin–orbit coupling is left out, which can move the gradients at and beside Pb and Np. In our tests it moved some heavy elements' by next to nothing, and Bi's in Bi₂Se₃ by over half.", "We haven't compared a gradient at Pb with measurement, so the known error doesn't cover it.", "The gradients are those of the magnetic state, whose order, uneven filling of the orbitals or slight distortion can give a site a gradient or an asymmetry that the structure's symmetry forbids. Where it makes a site's atoms differ, the largest is given. An NQR line leaves out the hyperfine field of that order, which would split it.", "The remaining notes are on the crystal's structure and ground state.", "The ground state's moments on neptunium are the spins alone, without the orbital moments that spin–orbit coupling brings. The real moments on neptunium, and their order, may be quite different, or they may vanish.", "With spin–orbit coupling a gap in r²SCAN+U is usually too narrow, so it needn't be nearer the real one than the gap without.", "r²SCAN+U can choose the wrong magnetic order, or give one to a crystal that really has none."], "caution": "The crystal's structure or ground state is in some doubt; see the notes after the results.", "structure": {"cell": {"a": 7.42, "c": 13.82}, "sites": [["Rb", "2b", 0, 0, 0], ["Pb", "2c", "1/3", "2/3", 0.25], ["Np", "2d", "2/3", "1/3", 0.25], ["Cl", "12i", 0.0142, 0.3776, 0.6354]], "relaxed_in": "r²SCAN+U (U = 1 eV on Np)", "starting_structure": "a calculated one from the Alexandria database"}, "values": {"sites": {"Rb": {"Vzz_1e21_V_per_m2": 0.26, "asymmetry": 0.0, "isotope": "87Rb", "quadrupole_coupling_size_MHz": 0.85, "highest_NQR_line_MHz": 0.425}, "Pb": {"Vzz_1e21_V_per_m2": 2.92, "asymmetry": 0.0}, "Np": {"Vzz_1e21_V_per_m2": null}, "Cl": {"Vzz_1e21_V_per_m2": -4.29, "asymmetry": 0.71, "Vzz_axis": "at 83° to its shortest bond (to Np)", "isotope": "35Cl", "quadrupole_coupling_size_MHz": 8.48, "highest_NQR_line_MHz": 4.59}}}, "ground_state": {"method": "r²SCAN+U", "program": "dft", "energy_above_hull_meV_per_atom": 50, "magnetic_order": "ferromagnetic", "kind_of_order_is_decided_in_this_method": false}, "notes_on_the_results": {"notes": ["In 10²¹ V/m², Vzz comes out as −2.86 (asymmetry 0.00) at Np. That isn't given as a value, since the f shell may be partly filled, and this calculation can't be relied on for which of its orbitals are filled.", "By Löwdin's projections, Cl's p orbital along the axis of Vzz holds 1.90 electrons, and the two across it 1.80 each on average. These counts move charge from anions to cations, so they compare only between sites with like neighbours, and to about 0.03 electron. In our tests an imbalance of under 0.2 electron followed the gradient poorly.", "The remaining notes are on the crystal's structure and ground state.", "The magnetic order is undecided, since the lowest states are too close to rank with confidence. The spins lie 7.4 Å or more apart and hardly couple, so they would be paramagnetic at all but the lowest temperatures.", "The electrons with a U may settle in several states, and this is the lowest that a search found in this cell."]}, "run_times": {"this_property": ["r²SCAN+U single point with electric field gradients (18 atoms, 75 k-points, spin-polarised): 44 s on 16 vCPUs (Intel Xeon).", "r²SCAN+U single point (18 atoms, 75 k-points, spin-polarised): 32 s on 16 vCPUs (Intel Xeon).", "Together these used 20 vCPU-minutes."]}}